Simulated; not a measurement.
{"series": "Core levels of the products of the adsorption of the hydrides of Ge, As, Se and Br on Mo(110), with half a layer of O in threefold hollows (2×1)", "what_changes": "the element", "about": "These values are gathered from the members' own records, and the series may have further members that aren't given here. A pair of members is compared in the methods that have both. The methods disagree on it if two put it in opposite orders, each by more than any stated margin, and it's otherwise too close to tell if one is within that margin. Signs are counted likewise. A percentage is null where the mean size is within the margin. Agreement between methods doesn't show that they're right.", "quantities": [{"quantity": "shift of the named atom's line from the free molecule's, in eV", "methods_and_checks": ["Plane-wave PAW DFT in VASP 6.6.1, as the difference of total energies with and without a core hole, corrected on a surface for the hole's periodic images. Each functional takes the same structure, which r²SCAN+rVV10 in our DFT code relaxed, mostly from a learned potential's proposal. Each element's binding energies are tied to one measured line, so the functionals' agreement on their size shows little, and it's their changes between members that test them. The runs have a frozen core, and on our test molecules r²SCAN's 2p shifts of Al, Si, P and S were on average 6 to 7% larger than all-electron PySCF's, by up to 0.6 eV, and some metals' were off by as large a share or more. A small shift whose initial- and final-state parts nearly cancel can be off by a larger one. A member with unlike atoms of an element gives the sort that its note names. Unless the quantity names an element, that atom can be of another element from one member to the next, as the one that binds comes first. Outside metals each face has its own zero, its vacuum level, so a change of binding energy between faces includes that of their potentials, and spectra wouldn't show it as it stands. Members can differ in their site and coverage, and their own records have the known errors."], "members": [{"member": "GeH4", "note": "3d5/2 of Ge in GeH3, bonded to 3 H, and to 3 Mo of the surface; counted from free GeH4's Ge bonded to 4 H; its sort is unchecked against measurements", "r²SCAN": -2.59, "RPBE": -2.66, "PBEsol": -2.46}, {"member": "AsH3", "note": "3d5/2 of As in AsH, bonded to H, and to 3 Mo of the surface; counted from free AsH3's As bonded to 3 H; its sort is unchecked against measurements", "r²SCAN": -3.56, "RPBE": -3.57, "PBEsol": -3.27}, {"member": "HBr", "note": "3d5/2 of Br, bonded to 3 Mo of the surface; counted from free HBr's Br bonded to H", "r²SCAN": -3.15, "RPBE": -3.23, "PBEsol": -2.97}], "agreement": {"margin": 0.1, "all methods": {"on_each_member's_sign": {"agree": 3, "disagree": 0}, "on_each_pair's_order": {"agree": 3, "disagree": 0}}, "RPBE against r²SCAN": {"on_each_member's_sign": {"agree": 3, "disagree": 0}, "on_each_pair's_order": {"agree": 3, "disagree": 0}, "mean_difference": -0.0533, "mean_absolute_difference_as_percent_of_the_mean_size": 1.7, "mean_absolute_difference_in_changes_between_members_as_percent_of_their_mean_size": 7.2}, "PBEsol against r²SCAN": {"on_each_member's_sign": {"agree": 3, "disagree": 0}, "on_each_pair's_order": {"agree": 3, "disagree": 0}, "mean_difference": 0.2, "mean_absolute_difference_as_percent_of_the_mean_size": 6.5, "mean_absolute_difference_in_changes_between_members_as_percent_of_their_mean_size": 16.5}}}, {"quantity": "shift from the substrate's own line, of a surface atom that the species has changed, in eV", "methods_and_checks": ["Plane-wave PAW DFT in VASP 6.6.1, as the difference of total energies with and without a core hole, corrected on a surface for the hole's periodic images. Each functional takes the same structure, which r²SCAN+rVV10 in our DFT code relaxed, mostly from a learned potential's proposal. Each element's binding energies are tied to one measured line, so the functionals' agreement on their size shows little, and it's their changes between members that test them. The runs have a frozen core, and on our test molecules r²SCAN's 2p shifts of Al, Si, P and S were on average 6 to 7% larger than all-electron PySCF's, by up to 0.6 eV, and some metals' were off by as large a share or more. A small shift whose initial- and final-state parts nearly cancel can be off by a larger one. A member with unlike atoms of an element gives the sort that its note names. Unless the quantity names an element, that atom can be of another element from one member to the next, as the one that binds comes first. Outside metals each face has its own zero, its vacuum level, so a change of binding energy between faces includes that of their potentials, and spectra wouldn't show it as it stands. Members can differ in their site and coverage, and their own records have the known errors."], "members": [{"member": "GeH4", "note": "3d5/2 of surface Mo bonded to H, O and 10 Mo, and to Ge of the species; its sort is unchecked against measurements", "r²SCAN": 0.14, "RPBE": 0.1, "PBEsol": 0.09}, {"member": "AsH3", "note": "3d5/2 of surface Mo bonded to H, O and 10 Mo, and to As of the species; its sort is unchecked against measurements", "r²SCAN": 0.17, "RPBE": 0.13, "PBEsol": 0.12}, {"member": "HBr", "note": "3d5/2 of surface Mo bonded to H, O and 10 Mo, and to Br of the species", "r²SCAN": 0.36, "RPBE": 0.31, "PBEsol": 0.3}], "agreement": {"margin": 0.1, "all methods": {"on_each_member's_sign": {"agree": 2, "disagree": 0, "too_close_to_tell": 1}, "on_each_pair's_order": {"agree": 2, "disagree": 0, "too_close_to_tell": 1}}, "RPBE against r²SCAN": {"on_each_member's_sign": {"agree": 2, "disagree": 0, "too_close_to_tell": 1}, "on_each_pair's_order": {"agree": 2, "disagree": 0, "too_close_to_tell": 1}, "mean_difference": -0.0433, "mean_absolute_difference_as_percent_of_the_mean_size": 19.4, "mean_absolute_difference_in_changes_between_members_as_percent_of_their_mean_size": 4.5}, "PBEsol against r²SCAN": {"on_each_member's_sign": {"agree": 2, "disagree": 0, "too_close_to_tell": 1}, "on_each_pair's_order": {"agree": 2, "disagree": 0, "too_close_to_tell": 1}, "mean_difference": -0.0533, "mean_absolute_difference_as_percent_of_the_mean_size": 23.9, "mean_absolute_difference_in_changes_between_members_as_percent_of_their_mean_size": 4.5}}}]}